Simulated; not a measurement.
{"title": "The resistivity that dilute O adds to Al2Sc", "method": "Plane-wave PAW DFT in our DFT code, at 570 eV with a Fermi–Dirac smearing of 0.1 eV. In a small cell of 96 sites, r²SCAN relaxed each defect from one or more shaken starts with no symmetry, and the lowest end was searched for lower electronic and magnetic states in each functional but LAK, which is run without spin, and only where r²SCAN finds no moment. A moment that gains under 0.01 eV is dropped. That form, and up to two within 0.2 eV of it, were then relaxed with their symmetry held in a large cell of 192 sites at the crystal's own lattice, which chose between them. The resistivity is that of a lone defect in the infinite metal, to all orders in the large cell's self-consistent potential (on 3×3×3 k-points), and is averaged over its equivalent sites and orientations. One at.% is one defect for each 100 of the crystal's atoms. PBEsol, RPBE and LAK take the same structure, scaled to their own volume of the crystal. It's the cold, dilute limit, with no phonons, clusters or Kondo effect, and with no spin–orbit coupling unless that is named.", "our tests": "In our r²SCAN tests on about ten symmetric defects in six good metals, a denser mesh or a smearing of 0.04 eV changed the resistivity by at most 2%, and a cell of half the size by at most 4% (or 5% for one very weak scatterer). On 28 impurities' places, about twice as many fresh starts of the same kinds found nothing lower by more than about 0.01 eV, but other kinds of start often did. The functionals' spread is no bound on the error. Every guest between the sites also had a separate search, which began with it in a host atom's place. That found a lower form for about one in twelve, all in compounds, and their records give that form or tell of it. About half of all the guests between the sites also had a wider search in VASP, which led to a form lower than ours for about 4% of them, so some of the rest probably have one too. Where H, B, C, N, O, F, P, S, Cl or Ar stands for a host atom, it was also searched from farther off that site. That found a lower form or pair at about one site in five, as their records say. Other guests had that search only in a few roomy hosts. About 600 of the searched sites also had a wider search in VASP, which led to a still lower form or pair at about 4% of them, so some of the rest probably have one too.", "lab check": "This method passed its lab check on elemental metals. The main method differed from the measured residual resistivities of 67 solutes and vacancies, in 12 elemental metals, by 30% on average, where our limit for passing is 35%. The 6 vacancies were off by a factor of 1.6 on average (5 too high), and the 12 solutes in cobalt by a factor of 1.6 on average (11 too low). The worst was a magnetic solute, too low by a factor of 4.9 in r²SCAN, but within a quarter in three other functionals. The main method differed from 6 less certain values, among them Ru's only two, by a factor of 2.3 on average. We found no measurement for Rh, Ir or a compound.", "host": {"formula": "Al2Sc", "structure": "C15", "space group": "Fd-3m (227)", "a, b and c in r²SCAN, Å": [7.557, 7.557, 7.557]}, "defects": [{"defect": "O between the sites", "the added resistivity in the dilute limit, in µΩ·cm per at.%, as a mean over directions": {"r²SCAN": 25.0, "PBEsol": 25.7, "RPBE": 25.3, "LAK": 24.7}, "the methods' range, as % of their mean": 4, "that resistivity from the small cell, in r²SCAN": {"relaxed": 25.1}, "the relaxed defect, in r²SCAN": {"nearest atoms' distances from it, Å (and those of their sites in the perfect crystal)": ["2 Al at 1.84 (1.68)", "1 Sc at 2.04 (1.86)", "1 Sc at 2.28 (2.43)"], "largest move of a host atom, Å": 0.18, "swelling of the crystal at a fixed number of sites, Å³, from the stress": 7.8}, "search": {"starts": 7, "of which ended in this form": 5, "next lowest ends, in r²SCAN": [{"eV higher, in the small cell": 0.86, "nearest atoms": {"Al": 3, "Sc": 1}, "shortest distance, Å": 1.89}]}}, {"defect": "O bound to a vacancy on the Sc site", "the added resistivity in the dilute limit, in µΩ·cm per at.%, as a mean over directions": {"r²SCAN": 44.7, "PBEsol": 45.7, "RPBE": 45.2, "LAK": 44.5}, "the methods' range, as % of their mean": 3, "that resistivity from the small cell, in r²SCAN": {"relaxed": 44.6, "with the host's atoms left on their sites": 43.2}, "the relaxed defect, in r²SCAN": {"nearest atoms' distances from it, Å (and those of their sites in the perfect crystal)": ["2 Al at 1.84 (1.69)", "1 Sc at 2.03 (1.91)", "1 Sc at 2.18 (2.28)"], "largest move of a host atom, Å": 0.16, "distance from the site's middle, Å": 3.07, "swelling of the crystal at a fixed number of sites, Å³, from the stress": 7.7}, "search": {"starts": 6, "of which ended in this form": 2, "next lowest ends, in r²SCAN": [{"eV higher, in the large cell": 0.17, "nearest atoms": {"Al": 2, "Sc": 2}, "shortest distance, Å": 1.84}, {"eV higher, in the small cell": 0.9, "nearest atoms": {"Al": 3}, "shortest distance, Å": 1.86}, {"eV higher, in the small cell": 1.4, "nearest atoms": {"Al": 3, "Sc": 1}, "shortest distance, Å": 1.89}]}}, {"defect": "O bound to a vacancy on the Al site", "the added resistivity in the dilute limit, in µΩ·cm per at.%, as a mean over directions": {"r²SCAN": 35.0, "PBEsol": 35.2, "RPBE": 35.3, "LAK": 35.2}, "the methods' range, as % of their mean": 1, "that resistivity from the small cell, in r²SCAN": {"relaxed": 34.7, "with the host's atoms left on their sites": 35.1}, "the relaxed defect, in r²SCAN": {"nearest atoms' distances from it, Å (and those of their sites in the perfect crystal)": ["1 Al at 1.82 (1.84)", "1 Sc at 1.97 (1.89)", "1 Sc at 2.02 (2.07)"], "largest move of a host atom, Å": 0.15, "distance from the site's middle, Å": 1.76, "swelling of the crystal at a fixed number of sites, Å³, from the stress": 2.5}, "search": {"starts": 10, "of which ended in this form": 1, "next lowest ends, in r²SCAN": [{"eV higher, in the large cell": 0.17, "nearest atoms": {"Al": 2, "Sc": 2}, "shortest distance, Å": 1.83}, {"eV higher, in the small cell": 1.26, "nearest atoms": {"Al": 3}, "shortest distance, Å": 1.86}, {"eV higher, in the small cell": 1.62, "nearest atoms": {"Al": 1, "Sc": 3}, "shortest distance, Å": 1.86}]}}], "where it sits": {"about": "Each place's energy over the lowest one's, in eV, with any host atom that it replaces returned to the crystal. Vibrations are left out, and this doesn't say how much dissolves. The energies depend on the host's chemical potentials, and are given at the two outer bounds, where one of its own point defects costs nothing. A compound that forms a second phase first can stop an eV or more short of either. A functional is left out if those defects lack it, or if in it they would form by themselves. A place that is lowest at both bounds is lowest at any composition, and otherwise these don't settle it.", "at the bound that is rich in Al": {"between the sites": {"r²SCAN": 0.0, "PBEsol": 0.0, "RPBE": 0.0}, "bound to a vacancy on the Sc site": {"r²SCAN": 0.61, "PBEsol": 0.86, "RPBE": 0.59}, "bound to a vacancy on the Al site": {"r²SCAN": 1.67, "PBEsol": 1.56, "RPBE": 1.39}}, "at the bound that is rich in Sc": {"between the sites": {"r²SCAN": 0.0, "PBEsol": 0.0, "RPBE": 0.0}, "bound to a vacancy on the Sc site": {"r²SCAN": 2.73, "PBEsol": 2.77, "RPBE": 2.44}, "bound to a vacancy on the Al site": {"r²SCAN": 0.6, "PBEsol": 0.61, "RPBE": 0.47}}, "halfway between those": {"between the sites": {"r²SCAN": 0.0, "PBEsol": 0.0, "RPBE": 0.0}, "bound to a vacancy on the Sc site": {"r²SCAN": 1.67, "PBEsol": 1.81, "RPBE": 1.52}, "bound to a vacancy on the Al site": {"r²SCAN": 1.14, "PBEsol": 1.08, "RPBE": 0.93}}}, "series": ["The resistivity of O between the sites in conductors for wiring", "The resistivity of foreign atoms between the sites of Al2Sc", "The resistivity of O in place of an atom in conductors for wiring", "The resistivity of foreign atoms on the Sc site of Al2Sc", "The resistivity of foreign atoms on the Al site of Al2Sc"], "structures, in r²SCAN": {"crystal": {"primitive vectors, Å": [[0.0, 3.7787, 3.7787], [3.7787, 0.0, 3.7787], [3.7787, 3.7787, 0.0]], "atoms, Å": ["Sc 3.7787 3.7787 3.7787", "Sc 5.668 5.668 5.668", "Al 0.9447 0.9447 0.9447", "Al 0.9447 2.834 2.834", "Al 2.834 0.9447 2.834", "Al 2.834 2.834 0.9447"], "supercell, in primitive vectors": [[-2, 2, -2], [2, -2, -2], [-2, -2, 2]]}, "O between the sites": {"place in the crystal, Å": [3.947, 3.611, 1.929], "nearest atoms, from there": ["O 0 0 0", "Al 0.874 1.201 -1.094", "Al -1.201 -0.874 -1.094", "Sc -0.171 0.171 2.026", "Sc 1.615 -1.615 -0.019", "Sc -2.013 2.013 -0.02", "Al 0.773 -0.773 -2.946", "Al 2.759 1.208 0.916", "Al -1.208 -2.759 0.916", "Al 0.832 3.057 0.9", "Al -3.057 -0.832 0.9", "Al -1.111 1.111 -2.898", "Al 0.756 -2.657 2.793", "Al 2.657 -0.756 2.793", "Sc -0.178 -3.608 -1.926", "Sc 3.608 0.178 -1.926", "Al 2.71 3.045 -0.979", "Al -3.045 -2.71 -0.979", "Al -2.996 1.102 2.796", "Al -1.102 2.996 2.796", "Sc -0.16 3.932 -1.916", "Sc -3.932 0.16 -1.916", "Sc -2.074 -1.74 3.747", "Sc 1.74 2.074 3.747"]}, "O bound to a vacancy on the Sc site": {"place in the crystal, Å": [3.779, 3.779, 3.779], "nearest atoms, from there": ["O -2.168 0.019 -2.168", "Sc 1.821 1.826 1.821", "Al -0.971 0.965 2.859", "Al 2.859 0.965 -0.971", "Sc 1.831 -1.828 -1.834", "Sc -1.834 -1.828 1.831", "Al 0.964 -0.968 2.864", "Al 2.864 -0.968 0.964", "Al -0.96 -2.873 -0.96", "Al -0.972 2.871 0.963", "Al 0.963 2.871 -0.972", "Al 0.968 -2.876 0.968", "Al -2.918 0.97 1.006", "Al 1.006 0.97 -2.918", "Al -2.94 -1.044 -0.884", "Al -0.884 -1.044 -2.94", "Sc -1.838 1.99 -1.838", "Al 4.707 0.946 0.945", "Al 0.945 0.946 4.707", "Al -0.947 -0.945 4.712", "Al 4.712 -0.945 -0.947", "Al 0.946 4.721 0.946", "Al -0.948 -4.722 0.94", "Al 0.94 -4.722 -0.948", "Al 2.845 -2.847 2.845"]}, "O bound to a vacancy on the Al site": {"place in the crystal, Å": [0.945, 0.945, 0.945], "nearest atoms, from there": ["O 1.334 0.48 -1.049", "Al -1.798 -1.794 0.068", "Al -0.064 1.804 1.824", "Al 1.868 1.858 0.021", "Al -1.89 0.003 -1.84", "Al 1.833 -0.018 1.942", "Al -0.083 -1.931 -1.909", "Sc 2.8 -0.901 -0.973", "Sc -2.889 0.963 0.965", "Sc -0.961 -0.969 2.894", "Sc -0.989 2.897 -0.967", "Sc 0.961 -2.903 0.985", "Sc 0.958 0.95 -2.922", "Al 1.887 -3.756 -1.878", "Al 3.762 -1.895 1.891", "Al -3.771 -1.881 1.897", "Al -1.888 1.896 -3.769", "Al -1.898 1.879 3.775", "Al -1.885 -3.774 1.899", "Al -1.907 3.772 1.891", "Al -3.782 1.902 -1.889", "Al 1.882 -1.898 -3.79", "Al 1.902 3.796 -1.881", "Al 1.891 -1.911 3.795", "Al 3.877 1.989 -1.926", "Sc 0.931 4.684 0.919", "Sc -0.941 -0.951 -4.699"]}}, "run_times": ["r²SCAN relaxation of the perfect crystal in our DFT code (6 atoms): 9 s on 8 vCPUs (AMD EPYC).", "r²SCAN relaxations from several starts, without symmetry, in our DFT code, 3 runs (96 to 97 atoms): 2,644 to 3,756 s each on 16 vCPUs (Intel Xeon 6975P-C).", "r²SCAN search for lower electronic states in our DFT code, 3 runs (96 to 97 atoms): 785 to 1,100 s each on 16 vCPUs (Intel Xeon 6975P-C).", "PBEsol stresses of the perfect crystal, for its volume, in our DFT code (6 atoms): 17 s on 8 vCPUs (AMD EPYC).", "PBEsol search for lower electronic states in our DFT code, 3 runs (96 to 97 atoms): 315 to 807 s each on 16 vCPUs (Intel Xeon, Intel Xeon Platinum 8488C).", "RPBE stresses of the perfect crystal, for its volume, in our DFT code (6 atoms): 19 s on 8 vCPUs (AMD EPYC).", "RPBE search for lower electronic states in our DFT code, 3 runs (96 to 97 atoms): 226 to 485 s each on 16 vCPUs (AMD EPYC, Intel Xeon 6975P-C).", "r²SCAN relaxation in our DFT code, 5 runs (192 to 193 atoms): 406 to 1,727 s each on 16 vCPUs (Intel Xeon, Intel Xeon 6975P-C).", "r²SCAN residual resistivity in our DFT code, 7 runs (96 to 193 atoms): 244 to 684 s each on 16 vCPUs (AMD EPYC 9755, Intel Xeon, Intel Xeon 6975P-C).", "PBEsol residual resistivity in our DFT code, 3 runs (192 to 193 atoms): 298 to 781 s each on 16 vCPUs (AMD EPYC 9755, Intel Xeon, Intel Xeon 6975P-C).", "RPBE residual resistivity in our DFT code, 3 runs (192 to 193 atoms): 305 to 980 s each on 16 vCPUs (AMD EPYC, Intel Xeon 6975P-C, Intel Xeon Platinum 8488C).", "LAK stresses of the perfect crystal, for its volume, in our DFT code (6 atoms): 20 s on 8 vCPUs (AMD EPYC).", "LAK residual resistivity in our DFT code, in which at least one calculation stopped for want of memory, 2 runs: 326 to 934 s each on 16 vCPUs (Intel Xeon 6975P-C, Intel Xeon Platinum 8488C).", "LAK residual resistivity in our DFT code, 2 runs (192 to 193 atoms): 29 to 34 s each on one H100.", "r²SCAN single point on the perfect supercell in our DFT code, 2 runs (96 to 192 atoms): 17 to 24 s each on 16 vCPUs (AMD EPYC).", "PBEsol single point on the perfect supercell in our DFT code (192 atoms): 25 s on 16 vCPUs (Intel Xeon).", "RPBE single point on the perfect supercell in our DFT code (192 atoms): 22 s on 16 vCPUs (AMD EPYC).", "r²SCAN stresses of the perfect crystal, for its volume, in our DFT code (6 atoms): 17 s on 8 vCPUs (AMD EPYC).", "LAK residual resistivity in our DFT code (192 atoms): 639 s on 16 vCPUs (Intel Xeon 6975P-C).", "r²SCAN residual resistivity in our DFT code, in which at least one calculation stopped for want of memory: 423 s on 16 vCPUs (AMD EPYC).", "r²SCAN residual resistivity in our DFT code (192 atoms): 26 s on one H100."]}